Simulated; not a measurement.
{"formula": "Gd2O2(CN2)", "space_group": "P-3m1", "property": "magnetic ground state among collinear orders", "method": {"name": "r²SCAN", "program": "dft", "known_error": "On compounds whose moments are Gd's in our tests, it told rightly whether a magnet has a net moment or is an antiferromagnet in 74 of 88, and gave a net moment to 14 of the 68 antiferromagnets. Its competing phases and elements may have used any of our builds. Put on one zero, their energies agreed within 0.13 meV per atom in nine of ten, but about one magnetic run in fifty ended in another state."}, "notes": ["The moments are spins alone, and a site's is that within a sphere whose radius is about 0.4 of its atom's shortest bond.", "The gap in r²SCAN is typically 20 to 30% too narrow, by our tests."], "caution": "Some of these results are doubtful; see the notes after them.", "values": {"magnetic_order": "antiferromagnetic", "kind_of_order_is_decided_in_this_method": true, "net_moment_μB_per_formula_unit": 0.0, "site_moments_μB": {"Gd": [6.85, -6.85]}, "list_of_orders": [{"order": "the ground state's order (spins opposed in 2/3 of the Gd–Gd pairs at 3.66 Å and 1/3 at 5.72 Å)", "energy_meV_per_magnetic_atom": -4.0}, {"order": "spins opposed in 2/3 of the Gd–Gd pairs at 3.66 Å and 2/3 at 5.72 Å", "energy_meV_per_magnetic_atom": -4.0}, {"order": "spins opposed in 1/3 of the Gd–Gd pairs at 3.66 Å and 1/3 at 5.72 Å", "energy_meV_per_magnetic_atom": -3.3}, {"order": "spins opposed in 1/3 of the Gd–Gd pairs at 3.66 Å and 2/3 at 5.72 Å", "energy_meV_per_magnetic_atom": -3.3}, {"order": "spins opposed in all of the Gd–Gd pairs at 3.66 Å and all at 5.72 Å", "energy_meV_per_magnetic_atom": -2.5}, {"order": "parallel spins", "energy_meV_per_magnetic_atom": 0}]}, "structure": {"cell": {"a": 3.778, "c": 8.227}, "sites": [["Gd", "2d", "1/3", "2/3", 0.3211], ["C", "1a", 0, 0, 0], ["O", "2d", "1/3", "2/3", 0.6028], ["N", "2c", 0, 0, 0.1492]], "relaxed_in": "r²SCAN", "starting_structure": "a calculated one from the Materials Project"}, "ground_state": {"method": "r²SCAN", "program": "dft", "energy_above_hull_meV_per_atom": 0}, "notes_on_the_results": {"notes": ["By their coarse meshes of k-points, the list's energies can be several meV off.", "Spins are opposed in 2/3 of the Gd–Gd pairs at 3.66 Å and in 2/3 at 3.78 Å. The spins form (101) layers 0.9 to 2.1 Å apart, two up and two down.", "This is the lowest state found from eight collinear starts. The list's distances and energies, per Gd, are from rougher runs with fewer k-points, on the structure relaxed from parallel spins. With the full k-points, and relaxed only where that promised a gain, this state lies 4.0 meV per Gd below parallel spins. Relaxing this order promised next to no gain, so its structure is the one to which the parallel start relaxed. The list leaves out further states, from −2.3 up."]}}